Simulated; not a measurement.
{"formula": "SrCu4Al4", "space_group": "I4/m", "property": "Bader charges", "method": {"name": "r²SCAN, with Bader's analysis of the density", "program": "our DFT code", "known_error": "In our tests on over 100 crystals, our DFT code's and VASP's mean charges of an element differed by 0.01 e in the median, and by about 0.3 e at most, in perchlorates, where our DFT code's match a calculation with all the electrons."}, "notes": ["A Bader charge is not an oxidation state: in a salt it's usually smaller, and in an alloy it also counts how the atoms share the space.", "Our own script averages the atoms' charges, and gives any maximum of the density on a bond between two like atoms of a non-metal or metalloid to those atoms.", "Electrons between the atoms, as in an electride, count as an atom's unless the density has a maximum there."], "structure": {"cell": {"a": 8.468, "c": 4.442}, "sites": [["Sr", "2a", 0, 0, 0], ["Cu", "8h", 0.1995, 0.3196, 0], ["Al", "8h", 0.1142, 0.6044, 0]], "relaxed_in": "r²SCAN", "starting_structure": "a calculated one from the Alexandria database"}, "values": {"mean_charges_e": {"Sr": 1.44, "Cu": -1.69, "Al": 1.33}, "mean_basin_volumes_Å3": {"Sr": 21.3, "Cu": 24.4, "Al": 10.1}}, "ground_state": {"method": "r²SCAN", "program": "our DFT code", "energy_above_hull_meV_per_atom": 100, "magnetic_order": "none"}, "run_times": {"this_property": ["Our DFT code, r²SCAN single point with Bader charges (9 atoms, 648 k-points): 20 s on 4 vCPUs (AMD EPYC)."]}}